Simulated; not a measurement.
{"formula": "Ti3Te4Se2", "space_group": "P3m1", "property": "band gap", "method": {"name": "HSE06, without phonons or spin–orbit coupling, but for the values that name the coupling", "program": "dft", "known_error": "In our tests HSE06 closed several narrow gaps, of up to 0.3 eV, and an optical one of 0.75 eV. A zero can also be false where the real crystal has a lower symmetry."}, "notes": ["The calculation keeps the crystal's symmetry, so it could miss a gap that needs orbitals or charges to order, or atoms to pair."], "values": {"band_gap_eV": 0.0, "band_gap_with_spin_orbit_eV": 0.0}, "structure": {"cell": {"a": 3.694, "c": 19.586}, "sites": [["Ti", "1a", 0, 0, 0], ["Ti", "1a", 0, 0, 0.3209], ["Ti", "1a", 0, 0, 0.6468], ["Te", "1b", "1/3", "2/3", 0.089], ["Te", "1b", "1/3", "2/3", 0.4129], ["Te", "1b", "1/3", "2/3", 0.7388], ["Te", "1c", "2/3", "1/3", 0.9114], ["Se", "1c", "2/3", "1/3", 0.2503], ["Se", "1c", "2/3", "1/3", 0.5763]], "relaxed_in": "r²SCAN+rVV10", "starting_structure": "a guess, made by putting other elements into another crystal's structure, and relaxing or resizing it with learned potentials"}, "ground_state": {"method": "r²SCAN+rVV10", "program": "dft", "energy_above_hull_meV_per_atom": 4, "band_gap_eV": 0.0, "band_gap_with_spin_orbit_eV": 0.0, "magnetic_order": "none"}, "notes_on_the_results": {"notes": ["When HSE06 is made self-consistent with spin–orbit coupling, there is still no gap."]}, "run_times": {"this_property": ["HSE06 single point with band energies (9 atoms, 144 k-points, bands at 2 k-points): 73 s on 16 vCPUs (AMD EPYC).", "HSE06 single point (9 atoms, 144 k-points): 41 s on 16 vCPUs (AMD EPYC).", "r²SCAN+SOC single point with band energies (9 atoms, 144 k-points, with a search for the band edges over many further k-points): 27 s on 16 vCPUs (AMD EPYC).", "HSE06+SOC single point with band energies (9 atoms, 144 k-points, bands at 2 k-points): 9.7 min on 32 vCPUs (AMD EPYC).", "r²SCAN single point, 2 runs (9 atoms): 8 s (36 k-points) and 29 s (441 k-points) on 4 vCPUs (AMD EPYC).", "r²SCAN single point with band energies (9 atoms, 242 k-points, bands at 115 k-points): 15 s on 16 vCPUs (AMD EPYC).", "Together these used 5.9 vCPU-hours."]}}